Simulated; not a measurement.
{"formula": "Sr2(O2)Br3", "space_group": "C2/m", "property": "magnetic ground state among collinear orders", "method": {"name": "r²SCAN+rVV10", "program": "dft", "known_error": "On insulators without a U in our tests, it told rightly whether a magnet has a net moment or is an antiferromagnet in 124 of 135, missed measured ordered moments by 0.4 μB on average, and gave an order to 9 of 22 that really have none. Its competing phases and elements may have used any of our builds. Put on one zero, their energies agreed within 0.13 meV per atom in nine of ten, but about one magnetic run in fifty ended in another state."}, "notes": ["The moments are spins alone, and a site's is that within a sphere whose radius is about 0.4 of its atom's shortest bond.", "Where the moments lie on non-metals, the gap in r²SCAN+rVV10 can be far narrower than a hybrid functional's."], "caution": "Some of these results are doubtful; see the notes after them.", "values": {"magnetic_order": "antiferromagnetic", "kind_of_order_is_decided_in_this_method": true, "net_moment_μB_per_formula_unit": 0.0, "site_moments_μB": {"O": [0.32, -0.32]}, "list_of_orders": [{"order": "the ground state's order (spins opposed in none of the O–O pairs at 3.18 Å, all at 5.99 Å and none at 6.91 Å)", "energy_meV_per_magnetic_atom": -0.6}, {"order": "spins opposed in none of the O–O pairs at 3.18 Å, all at 5.99 Å and all at 6.91 Å", "energy_meV_per_magnetic_atom": -0.6}, {"order": "spins opposed in all of the O–O pairs at 3.18 Å, none at 5.99 Å and half at 6.91 Å", "energy_meV_per_magnetic_atom": -0.3}, {"order": "spins opposed in all of the O–O pairs at 3.18 Å, all at 5.99 Å and half at 6.91 Å", "energy_meV_per_magnetic_atom": 0.0}, {"order": "parallel spins", "energy_meV_per_magnetic_atom": 0}]}, "structure": {"cell": {"a": 13.707, "b": 4.519, "c": 5.993, "beta": 89.69}, "sites": [["Sr", "4i", 0.3709, 0, 0.737], ["O", "4g", 0, 0.3517, 0], ["Br", "2c", 0, 0, 0.5], ["Br", "4i", 0.281, 0, 0.2449]], "relaxed_in": "r²SCAN+rVV10", "starting_structure": "a calculated one from the Alexandria database"}, "ground_state": {"method": "r²SCAN+rVV10", "program": "dft", "energy_above_hull_meV_per_atom": 55}, "notes_on_the_results": {"notes": ["By their coarse meshes of k-points, the list's energies can be several meV off.", "The lowest orders that were compared lie within 1 meV per magnetic atom of each other, so in this method the crystal would order only below about 10 K, if at all, unless other pairs of spins couple more strongly.", "Spins are parallel out to 5.86 Å, and opposed in all of the O–O pairs at 5.99 Å and in all at 6.14 Å. The spins form alternating (001) layers, 6.0 Å apart.", "This is the lowest state found from seven collinear starts. The list's distances and energies, per O, are from rougher runs with fewer k-points, on the structure relaxed from parallel spins. With the full k-points, and relaxed only where that promised a gain, this state lies 0.6 meV per O below parallel spins. Relaxing this order promised next to no gain, so its structure is the one to which the parallel start relaxed. The list leaves out further states, from 0.0 up."]}}